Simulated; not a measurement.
{"formula": "Au(O2)F", "space_group": "C222_1", "property": "phonon spectrum", "method": {"name": "harmonic phonons by finite displacements in r²SCAN+rVV10", "program": "Our DFT code for the forces and phonopy 4.13 for the interpolation, with our own scripts for the force constants and sums", "known_error": "In our tests of r²SCAN, 11 of 136 crystals with a measured structure had an imaginary mode, and in 7 crystals whose lowest mode was at 20i to 73i cm⁻¹, VASP's lay within 9 cm⁻¹ of it."}, "notes": ["The force constants are from frozen waves at 6 distinct wavevectors, on a superlattice that is at least 8 Å across.", "The LO–TO splitting is from Born charges and ε∞ found by perturbation theory in our DFT code with r²SCAN.", "The zone's boundary is listed only where a wave doubles the cell.", "The dispersion's lines are in the reciprocal axes of the conventional cell, and run from Γ up to the wave that doubles the primitive cell. A point with * is interpolated, which is least sure for the lowest branches, and can make a real mode imaginary. At ζ = 0 the longitudinal modes have their shift for that direction. On a superlattice under 10 Å across, a low mode with * can be off by half or more, as one was in our test of HfVGe.", "A negative frequency is an imaginary one.", "Wavevectors q are in the reciprocal axes of the conventional cell.", "The values leave out spin–orbit coupling."], "caution": "Some of these results are doubtful; see the notes after them.", "values": {"has_imaginary_modes": true, "most_imaginary_frequency_cm-1": -27, "most_imaginary_at": "q = (1, 0, 0)", "highest_frequency_cm-1": 1108, "optical_frequencies_at_gamma_cm-1": [80, 103, 107, 170, 172, 185, 196, 211, 270, 340, 342, 353, 408, 415, 435, 543, 544, 583, 596, 1031, 1096], "frequencies_at_zone_boundary_cm-1": {"q = (1, 0, 0)": [-27, 26, 57, 62, 85, 106, 152, 179, 193, 199, 224, 259, 348, 348, 362, 402, 407, 431, 550, 558, 586, 598, 1044, 1108], "q = (1, 0, 1/2)": [27, 27, 80, 80, 84, 84, 163, 163, 165, 165, 266, 266, 331, 331, 393, 393, 438, 438, 539, 539, 594, 594, 1062, 1062], "q = (1/2, 1/2, 0)": [47, 53, 61, 67, 100, 125, 138, 150, 192, 193, 230, 280, 313, 334, 363, 424, 426, 482, 538, 544, 590, 600, 1042, 1091], "q = (1/2, 1/2, 1/2)": [62, 62, 73, 73, 124, 124, 127, 127, 195, 195, 243, 243, 343, 343, 387, 387, 420, 420, 546, 546, 593, 593, 1063, 1063], "q = (0, 0, 1/2)": [67, 67, 73, 73, 84, 84, 167, 167, 182, 182, 252, 252, 322, 322, 392, 392, 439, 439, 542, 542, 601, 601, 1062, 1062]}, "dispersion_cm-1": {"(ζ, 0, 0)": {"ζ = 0": [0, 0, 0, 80, 103, 107, 170, 173, 189, 197, 211, 270, 340, 342, 353, 415, 416, 518, 543, 544, 583, 596, 1031, 1096], "ζ = 1/4*": [-14, 25, 54, 77, 90, 127, 155, 162, 190, 192, 221, 278, 324, 336, 358, 419, 425, 510, 539, 542, 587, 597, 1032, 1096], "ζ = 1/2*": [31, 44, 67, 74, 98, 123, 136, 164, 174, 201, 229, 283, 311, 335, 361, 424, 430, 482, 537, 545, 590, 599, 1034, 1097], "ζ = 3/4*": [38, 58, 63, 66, 71, 108, 151, 164, 186, 213, 215, 269, 327, 351, 358, 414, 423, 442, 549, 549, 588, 599, 1040, 1104], "ζ = 1": [-27, 26, 57, 62, 85, 106, 152, 179, 193, 199, 224, 259, 348, 348, 362, 402, 407, 431, 550, 558, 586, 598, 1044, 1108]}, "(0, ζ, 0)": {"ζ = 0": [0, 0, 0, 80, 103, 107, 170, 173, 185, 196, 211, 270, 342, 352, 353, 408, 415, 435, 543, 544, 586, 596, 1060, 1096], "ζ = 1/4*": [-13, 27, 28, 78, 98, 103, 166, 173, 188, 202, 210, 267, 343, 352, 353, 408, 411, 438, 544, 546, 586, 596, 1061, 1095], "ζ = 1/2*": [5, 42, 47, 63, 87, 104, 159, 174, 193, 205, 212, 262, 345, 350, 357, 401, 411, 437, 547, 551, 586, 597, 1057, 1098], "ζ = 3/4*": [8, 29, 55, 58, 85, 106, 154, 177, 197, 197, 221, 259, 347, 348, 360, 399, 410, 433, 550, 555, 586, 598, 1048, 1105], "ζ = 1": [-27, 26, 57, 62, 85, 106, 152, 179, 193, 199, 224, 259, 348, 348, 362, 402, 407, 431, 550, 558, 586, 598, 1044, 1108]}, "(0, 0, ζ)": {"ζ = 0": [0, 0, 0, 80, 103, 107, 172, 173, 185, 196, 211, 270, 340, 342, 353, 408, 435, 440, 543, 560, 583, 596, 1031, 1096], "ζ = 1/8*": [16, 20, 24, 81, 103, 105, 165, 178, 184, 193, 217, 269, 337, 338, 357, 409, 434, 441, 542, 557, 585, 598, 1034, 1093], "ζ = 1/4*": [34, 38, 47, 82, 100, 101, 160, 181, 181, 186, 227, 267, 330, 332, 367, 409, 432, 442, 542, 550, 590, 601, 1040, 1086], "ζ = 3/8*": [52, 56, 68, 77, 90, 96, 160, 176, 182, 183, 240, 262, 323, 325, 379, 403, 434, 442, 541, 545, 596, 603, 1050, 1074], "ζ = 1/2": [67, 67, 73, 73, 84, 84, 167, 167, 182, 182, 252, 252, 322, 322, 392, 392, 439, 439, 542, 542, 601, 601, 1062, 1062]}}, "density_of_states": {"bin_width_cm-1": 100, "percent_of_modes": [20, 19, 10, 14, 11, 16, 0, 0, 0, 0, 8, 0], "percent_imaginary": 0.1}, "mean_frequency_cm-1": null, "zero_point_energy_meV_per_atom": null, "vibrational_entropy_J_per_K_mol_atoms": null, "isochoric_heat_capacity_J_per_K_mol_atoms": null}, "structure": {"cell": {"a": 6.755, "b": 7.64, "c": 4.171}, "sites": [["Au", "4a", 0.2246, 0, 0], ["O", "8c", 0.0952, 0.3643, 0.7847], ["F", "4b", 0, 0.1277, 0.25]], "relaxed_in": "r²SCAN+rVV10", "starting_structure": "a calculated one from the Alexandria database"}, "ground_state": {"method": "r²SCAN+rVV10", "program": "our DFT code", "energy_above_hull_meV_per_atom": 145, "magnetic_order": "none"}, "notes_on_the_results": {"notes": ["There are imaginary modes at 1 of the 6 wavevectors that were calculated. The lowest calculated mode is 27i cm⁻¹ at the zone-boundary point q = (1, 0, 0). It has 55% of its kinetic energy on O and 39% on F. So the crystal would distort at 0 K, unless zero-point motion prevents it. Heat can make such a structure stable, which harmonic phonons can't show.", "The optical frequencies at Γ are without the shift of the longitudinal modes, which takes none above the highest.", "The sums over the modes don't count as values, since they need every mode to be real. With every imaginary mode taken as a real one of the same size, the sums over the zone give a mean frequency of 348 cm⁻¹, a zero-point energy of 64.6 meV per atom, and at 298 K an entropy of 24.6 and a heat capacity of 19.3 J/(K·mol of atoms). The lowest gap in the spectrum runs from 284 to 311 cm⁻¹.", "The remaining notes are on the crystal's structure and ground state.", "In our tests on compounds of Rh, Ir, Pd, Pt or Au with oxygen or a halogen, so narrow a gap in r²SCAN+rVV10 was typically 45 to 65% narrower than HSE06's, which may itself be too wide."]}, "run_times": {"this_property": ["Our DFT code, r²SCAN+rVV10 single point (8 atoms, 256 k-points): 21 s on 4 vCPUs (Intel Xeon).", "Our DFT code, r²SCAN+rVV10 single point, 57 runs: from 6 s (8 atoms, 256 k-points) to 30 s (16 atoms, 128 k-points) on 16 vCPUs, summing to 15 min.", "Our DFT code, r²SCAN DFPT permittivity and Born charges with their ground state (8 atoms, 200 k-points, further k-points of its own for the field's response): 36 s on 16 vCPUs (Intel Xeon).", "phonopy, phonon spectrum and thermal properties from given force constants (8 atoms): 2 s on 4 vCPUs (AMD EPYC).", "phonopy, phonon density of states from given force constants (8 atoms): 2 s on 4 vCPUs (AMD EPYC).", "phonopy, phonon dispersion from given force constants (8 atoms): 1 s on 4 vCPUs (AMD EPYC).", "Together these used 4.2 vCPU-hours."]}}